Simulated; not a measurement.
{"formula": "Mn2(PO4)F", "space_group": "C2/c", "property": "magnetic ordering temperature, exchange couplings and magnons", "method": {"name": "r²SCAN+U (U = 1.7 eV on Mn) fit to collinear orders' energies, with a classical Monte Carlo", "program": "The DFT code and UppASD 6.0.2", "known_error": "On oxides and fluorides with a U it was mostly too low, and came within a quarter of the measured ordering temperature for 7 of 9 in our first test but only 1 of 11 in a second, where it gave 0.1 to 2 times the measured one, and it was far too high for a ferromagnetic iodide."}, "notes": ["These values belong to the calculated collinear order, which may well not be the real one, and another order would have others.", "The couplings are from the energies of collinear orders, with the relaxed crystal held. 23 runs were made, in cells of up to 64 atoms. The k-meshes have 12 to 30 points.", "The Curie–Weiss temperature is much rougher than an ordering temperature, and can have the wrong sign where couplings compete.", "A coupling's neighbours are the number of such pairs that an atom of its first site has, on average.", "With the same couplings, quantum spins S would have mean-field and Curie–Weiss temperatures (S + 1)/S times as large as these classical ones.", "With a U the couplings and magnons may still be too strong. Classical spins order too low, which can hide that in the temperature.", "An element's sites are numbered as they come in the structure.", "The remaining notes are on the crystal's structure and ground state.", "In our tests on oxides of divalent Mn or Ni, the gap in r²SCAN with a U was mostly too narrow, by up to 1.8 eV.", "r²SCAN+U can choose the wrong magnetic order, or give one to a crystal that really has none."], "caution": "Some of these results are doubtful; see the notes after them.", "values": {"curie_temperature_K": null, "mean_field_temperature_K": null, "curie_weiss_temperature_K": -37, "model_keeps_the_order": null, "magnon_bandwidth_meV": null, "mean_spins_with_what_they_induce_μB": {"Mn1": 5.0, "Mn2": 5.0}, "chief_couplings": [{"pair": "Mn1–Mn2", "distance_Å": 3.32, "neighbours": 1, "spins": "opposed", "J_meV": -2.28}, {"pair": "Mn1–Mn2", "distance_Å": 3.42, "neighbours": 1, "spins": "opposed", "J_meV": -2.76}, {"pair": "Mn1–Mn2", "distance_Å": 4.01, "neighbours": 1, "spins": "opposed", "J_meV": -3.14}, {"pair": "Mn1–Mn2", "distance_Å": 4.04, "neighbours": 1, "spins": "opposed", "J_meV": 0.22}, {"pair": "Mn1–Mn2", "distance_Å": 4.78, "neighbours": 1, "spins": "opposed", "J_meV": -0.42}, {"pair": "Mn1–Mn2", "distance_Å": 4.89, "neighbours": 1, "spins": "opposed", "J_meV": 0.22}, {"pair": "Mn1–Mn2", "distance_Å": 5.22, "neighbours": 1, "spins": "opposed", "J_meV": -0.4}, {"pair": "Mn2–Mn2", "distance_Å": 3.4, "neighbours": 1, "spins": "parallel", "J_meV": 2.75}, {"pair": "Mn2–Mn2", "distance_Å": 3.62, "neighbours": 1, "spins": "parallel", "J_meV": -2.84}, {"pair": "Mn2–Mn2", "distance_Å": 5.24, "neighbours": 2, "spins": "parallel", "J_meV": -0.4}, {"pair": "Mn1–Mn1", "distance_Å": 3.43, "neighbours": 1, "spins": "parallel", "J_meV": 0.91}, {"pair": "Mn1–Mn1", "distance_Å": 3.79, "neighbours": 1, "spins": "parallel", "J_meV": -1.81}, {"pair": "Mn1–Mn1", "distance_Å": 4.41, "neighbours": 1, "spins": "parallel", "J_meV": 1.29}, {"pair": "Mn1–Mn1", "distance_Å": 5.19, "neighbours": 1, "spins": "parallel", "J_meV": -1.4}]}, "measured": ["Measured: Curie-Weiss temperature -50 K (Curie-Weiss fit above about 100 K, magnetic susceptibility)."], "structure": {"cell": {"a": 13.455, "b": 6.519, "c": 10.133, "beta": 120.19}, "sites": [["Mn", "8f", 0.0554, 0.2345, 0.4951], ["Mn", "8f", 0.1555, 0.3964, 0.8507], ["P", "8f", 0.1757, 0.0935, 0.3064], ["O", "8f", 0.0839, 0.0356, 0.1422], ["O", "8f", 0.1325, 0.2814, 0.3559], ["O", "8f", 0.1936, 0.0829, 0.9174], ["O", "8f", 0.2105, 0.3554, 0.6879], ["F", "8f", 0.0137, 0.4059, 0.8916]], "relaxed_in": "r²SCAN+U (U = 1.7 eV on Mn)", "starting_structure": "a measured one from the Crystallography Open Database"}, "ground_state": {"method": "r²SCAN+U", "program": "dft", "energy_above_hull_meV_per_atom": 0, "magnetic_order": "ferrimagnetic"}, "notes_on_the_results": {"notes": ["They are fitted to E = −Σ J e·e over pairs of unit vectors, so a positive J favours parallel spins. There are 16 couplings, out to 5.2 Å, which take in those of longer bonds. Of the couplings, 2 are too small to tell from none, and taken as none. The fit misses the energies by 0.13 meV per spin, where those energies span 8.6 meV per spin. So large a misfit could hide weak couplings that matter, so the results are rough.", "All of one atom's couplings add up to: Mn1 +7.55, Mn2 +7.68 meV. In such a sum each counts as positive where it favours this order. In the model, parallel spins lie 8.6 meV per spin above this order, with the structure held.", "Cooled in UppASD, the model ends in a spiral or canted state, 0.16 meV per spin below this order. That gain is 4.1% of the cooled state's energy. In that state the Mn2–Mn2 pairs at 3.62 Å that are parallel in this order have a mean cosine of +0.37, and the Mn1–Mn1 pairs at 5.19 Å that are parallel in this order have a mean cosine of −0.59. The gain is under twice what the fit misses its own energies by, so it doesn't show which state is really lower.", "In a classical Monte Carlo (UppASD) the cooled state orders at 12 K, against 31 K in mean field. Since that state isn't the collinear order that was calculated, neither of its temperatures is given as a value.", "The remaining notes are on the crystal's structure and ground state.", "Its opposed Mn moments are equal, as in an antiferromagnet, and it counts as ferrimagnetic only because no symmetry relates their sites."]}, "run_times": {"this_property": ["r²SCAN+U single point, 23 runs (spin-polarised): from 12 s (32 atoms, 30 k-points) to 37 s (64 atoms, 18 k-points) on 16 vCPUs, summing to 7.9 min.", "UppASD, classical Heisenberg Monte Carlo temperature scan with the model's ground state (8 spins and 44 couplings per cell, supercells of some thousands of spins): 27 s on 16 vCPUs (AMD EPYC).", "Together these used 2.2 vCPU-hours."]}}